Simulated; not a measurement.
{"formula": "Ag", "space_group": "P6_3/mmc", "property": "dilute substitutional solute", "of": {"solute": "Mn"}, "method": {"name": "r²SCAN supercell, relaxed in a fixed cell and corrected for its strain", "program": "dft", "known_error": "In pure non-magnetic metals, plain r²SCAN missed 22 measured heats of solution by 0.13 eV on average and up to 0.5, 32 changes of volume by 0.6 Å³ and up to 3.8, with transition metals' the worst, and 18 bindings with a vacancy by 0.07 eV and up to 0.2, and all three heats at saturation were 0.3 to 0.7 eV too high."}, "notes": ["One atom of Mn took the place of one of Ag in a supercell of 48 atoms that repeats every 9.5 Å, and the atoms were relaxed in the fixed cell. Each of two unlike sites was calculated.", "An element's sites are numbered in the order in which the structure lists them."], "structure": {"cell": {"a": 2.9, "c": 9.504}, "sites": [["Ag", "2a", 0, 0, 0], ["Ag", "2c", "1/3", "2/3", 0.25]], "relaxed_in": "r²SCAN", "starting_structure": "a calculated one from the Materials Project"}, "values": {"replaces": "Ag", "site": ["Ag", "2a", 0, 0, 0], "heat_of_solution_from_its_element_eV": 0.22, "heat_of_solution_at_saturation_eV": 0.26, "change_of_volume_Å3_per_solute_atom": -1.1, "solute_moment_μB": 4.4}, "ground_state": {"method": "r²SCAN", "program": "dft", "energy_above_hull_meV_per_atom": 0, "magnetic_order": "none"}, "notes_on_the_results": {"notes": ["Its heat of solution on Ag1 is 0.22 eV, counted from antiferromagnetic δ-Mn (space group Im-3m, lower in r²SCAN than its usual form). The heat would be 0.22 eV on Ag2. At saturation the heat on Ag1 is 0.26 eV, with a chemical potential, counted from the element at 0 K, of −0.05 eV for Mn, in equilibrium with elemental Ag and solid Mn₂Ag from our own calculations. That heat depends on how stable solid Mn₂Ag really is, for which only a predicted structure was used. The higher the heat at saturation, the less dissolves.", "With the Mn on Ag1, relaxing moves the nearest atoms: 12 Ag by 0.01 Å inwards. The Mn stays on the site, and as nearest neighbours has 12 Ag at 2.89 Å. By the cell's stress and the host's bulk modulus, each atom of Mn would shrink the crystal by 1.1 Å³, or 7% of a mean atom's volume. The Mn has a moment of 4.40 μB. A real solute's may fluctuate or be screened, which this calculation can't show, and its size and heat depend on it. The cell has a net moment of 4.50 μB, along the solute's.", "On Ag2 the Mn would change the volume by −1.1 Å³, has a moment of 4.40 μB, and has 12 Ag at 2.89 Å.", "No site between the atoms was calculated. Each cell was relaxed again after the Mn had been pushed 0.3 Å off its place, so that no symmetry could hold it. That gained no more than 0.02 eV. A lower form may still have been missed. Zero-point motion and the entropy of vibrations are left out."]}, "run_times": {"this_property": ["Choice of a supercell: 4 s on 16 vCPUs (AMD EPYC).", "r²SCAN single point (4 atoms, 2,592 k-points): 12 s on 4 vCPUs (AMD EPYC).", "r²SCAN single point, 2 runs (4 atoms, 2,592 k-points): 12 s each on 4 vCPUs (AMD EPYC).", "r²SCAN single point, 4 runs (48 atoms, spin-polarised): from 30 s (3×3×3 k-mesh) to 3.0 min (6×6×6 k-mesh) on 16 vCPUs (AMD EPYC), summing to 6.6 min.", "r²SCAN relaxation in a fixed cell, 8 runs (48 atoms, 3×3×3 k-mesh): from 19 s (2 steps) to 3.8 min (spin-polarised, 5 steps) on 16 vCPUs (AMD EPYC), summing to 12 min.", "Together these used 4.9 vCPU-hours.", "Its runs, timed or not, include those on the perfect crystal, but not any shared ones behind its elements' energies and its competing phases."]}}